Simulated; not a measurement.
{"formula": "C16H10N2O3", "space_group": "P-1", "property": "band gap", "method": {"name": "HSE06, without phonons or spin–orbit coupling, but for the values that name the coupling", "program": "dft", "known_error": "In our tests on crystals of molecules or rare-gas atoms, HSE06's gap was 2 to 4.6 eV narrower than our G₀W₀'s and 3.8 narrower than one measured band gap, though 0.3 above one edge of absorption."}, "notes": ["Coordinates of k are in the reciprocal axes of the conventional cell."], "values": {"band_gap_eV": 4.01, "gap_type": "direct", "valence_top_at": "zone-boundary point k = (0, 0.5, 0)", "conduction_bottom_at": "zone-boundary point k = (0, 0.5, 0)", "least_direct_gap_eV": 4.01, "band_gap_with_spin_orbit_eV": 4.02}, "structure": {"cell": {"a": 7.118, "b": 7.901, "c": 10.727, "alpha": 82.21, "beta": 85.64, "gamma": 89.6}, "sites": [["C", "2i", 0.0059, 0.1666, 0.0708], ["C", "2i", 0.0303, 0.6349, 0.1258], ["C", "2i", 0.0526, 0.4765, 0.7751], ["C", "2i", 0.0832, 0.2778, 0.963], ["C", "2i", 0.1873, 0.112, 0.6108], ["C", "2i", 0.1991, 0.9502, 0.5737], ["C", "2i", 0.2442, 0.2564, 0.5266], ["C", "2i", 0.248, 0.5031, 0.7635], ["C", "2i", 0.2717, 0.9383, 0.4513], ["C", "2i", 0.2798, 0.3013, 0.9488], ["C", "2i", 0.2937, 0.7897, 0.3832], ["C", "2i", 0.316, 0.2433, 0.4039], ["C", "2i", 0.3292, 0.0816, 0.3686], ["C", "2i", 0.3616, 0.4155, 0.849], ["C", "2i", 0.3952, 0.0265, 0.2446], ["C", "2i", 0.3968, 0.2064, 0.0397], ["H", "2i", 0.0336, 0.4578, 0.2953], ["H", "2i", 0.1454, 0.8531, 0.9148], ["H", "2i", 0.1274, 0.1267, 0.7047], ["H", "2i", 0.1811, 0.6577, 0.1149], ["H", "2i", 0.1478, 0.8386, 0.6369], ["H", "2i", 0.23, 0.3818, 0.5554], ["H", "2i", 0.3107, 0.5901, 0.6846], ["H", "2i", 0.3562, 0.3576, 0.34], ["H", "2i", 0.4553, 0.9501, 0.7818], ["H", "2i", 0.5131, 0.4315, 0.84], ["O", "2i", 0.2616, 0.6405, 0.4178], ["O", "2i", 0.3628, 0.8455, 0.2619], ["O", "2i", 0.4301, 0.7891, 0.9674], ["N", "2i", 0.1055, 0.0891, 0.157], ["N", "2i", 0.2955, 0.1096, 0.1407]], "relaxed_in": "r²SCAN+rVV10", "starting_structure": "a measured one from the Crystallography Open Database"}, "ground_state": {"method": "r²SCAN+rVV10", "program": "dft", "energy_above_hull_meV_per_atom": 252, "band_gap_eV": 3.25, "magnetic_order": "none"}, "notes_on_the_results": {"notes": ["The gap with spin–orbit coupling is HSE06's, plus the 0.01 eV that the coupling adds to the gap in r²SCAN on this structure.", "The remaining notes are on the crystal's structure and ground state.", "Its volume ends 7% smaller than in the measured structure from which it began. The calculation leaves out thermal and zero-point expansion."]}, "run_times": {"this_property": ["HSE06 single point with band energies (62 atoms, 12 k-points, bands at 6 k-points): 23 s on 16 vCPUs (AMD EPYC).", "r²SCAN single point, 2 runs (62 atoms): 10 s (18 k-points) and 26 s (72 k-points) on 16 vCPUs (Intel Xeon).", "r²SCAN single point with band energies, 3 runs (62 atoms, 18 k-points): from 13 s (bands at 30 k-points) to 35 s (bands at 80 k-points) on 16 vCPUs (Intel Xeon), summing to 71 s.", "r²SCAN+SOC single point with band energies (62 atoms, 18 k-points, with a search for the band edges over many further k-points): 18 s on 16 vCPUs (AMD EPYC).", "Together these used 39 vCPU-minutes.", "Of these, the runs added for a study of the band edges with spin–orbit coupling (methods run: r²SCAN, r²SCAN+SOC) used 33 vCPU-minutes.", "A calculation may also rest on runs that weren't added for it."]}}